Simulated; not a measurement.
{"formula": "CaRh2P2", "space_group": "P3_221", "property": "relaxed structure and formation energy", "method": {"name": "r²SCAN", "program": "dft", "known_error": "On compounds other than oxides and halides in our tests, it missed measured formation enthalpies by 0.06 eV per atom and volumes by 1.6% on average. Its competing phases and elements may have used any of our builds. Put on one zero, their energies agreed within 0.13 meV per atom in nine of ten, but about one magnetic run in fifty ended in another state."}, "notes": ["A learned potential took the relaxation's first steps, and DFT finished it. No distortion of lower symmetry was looked for, except any that an order of spins or orbitals brings, so the crystal may be unstable against one.", "The hull is built from a list of measured and predicted phases of these elements, in the same method. Most of those were relaxed by a learned potential and then loosely by DFT, which in a few left the potential's cell as it was.", "In our tests the cohesive energies of 22 transition metals missed by 0.4 eV per atom on average, and a compound carries its elements' errors in proportion.", "A label such as Rh1 counts that element's sites, in the structure's order.", "The formation energy is relative to fcc Ca, fcc Rh and black P (measured enthalpies usually start from red P or else from white P, which lies higher)."], "caution": "Some of these results are doubtful; see the notes after them.", "values": {"formation_energy_eV_per_atom": -1.099, "energy_above_hull_meV_per_atom": 0, "cohesive_energy_eV_per_atom": 5.05, "band_gap_eV": 0.17, "gap_is_direct": false, "least_direct_gap_eV": 0.39, "density_g_per_cm3": 5.8, "volume_Å3_per_atom": 17.62, "magnetic_order": "none", "dimensions_of_bonding": 3, "is_polar": false, "nearest_neighbours_Å": {"Rh–P": 2.24, "Ca–P": 2.98}, "neighbours": {"Ca": "6 P (2 at 2.98, 2 at 3.01 and 2 at 3.14 Å) and 1 Rh at 3.11 Å", "Rh1": "4 P (2 at 2.33 and 2 at 2.35 Å) and 4 Rh (2 at 2.78 and 2 at 3.06 Å)", "Rh2": "4 P (2 at 2.24 and 2 at 2.29 Å) and 2 Rh at 3.06 Å [RhP₄, with angles of 86, 90, 116 and 127°]", "P": "4 Rh at 2.24 to 2.35 Å and 3 Ca (1 at 2.98, 1 at 3.01 and 1 at 3.14 Å)"}, "lowest_mixture_of_other_formulas": [{"formula": "Ca4Rh8P7", "space_group": "P2_1/m", "share_of_atoms": 0.877, "formation_energy_eV_per_atom": -1.111, "structure_is_by_analogy": true}, {"formula": "RhP2", "space_group": "P2_1/c", "share_of_atoms": 0.092, "formation_energy_eV_per_atom": -0.741, "structure_is_from": "the Materials Project"}, {"formula": "CaP", "space_group": "P-62m", "share_of_atoms": 0.031, "formation_energy_eV_per_atom": -1.283, "structure_is_from": "the Materials Project"}], "energy_above_that_mixture_meV_per_atom": -17}, "structure": {"cell": {"a": 6.617, "c": 6.97}, "sites": [["Ca", "3a", 0.3965, 0, "2/3"], ["Rh", "3a", 0.8671, 0, "2/3"], ["Rh", "3b", 0.4781, 0, "1/6"], ["P", "6c", 0.1114, 0.7732, 0.0423]], "relaxed_in": "r²SCAN", "before_relaxation": {"source": "a calculated one from the Open Quantum Materials Database", "space_group": "P3_221", "cell": {"a": 6.664, "c": 7.011}, "sites": [["Ca", "3a", 0.3951, 0, "2/3"], ["Rh", "3a", 0.8662, 0, "2/3"], ["Rh", "3b", 0.4766, 0, "1/6"], ["P", "6c", 0.1103, 0.7723, 0.0418]]}}, "notes_on_the_results": {"notes": ["With a gap as narrow as this crystal's, r²SCAN can put the wrong valley lowest, as it does in Ge.", "Through its 6 P, Ca shares edges with 2 Ca and 8 Rh, and corners with 8 Ca (Ca–P–Ca 90 to 143°) and 8 Rh. Through its 4 P, Rh1 shares edges with 4 Ca and 4 Rh, and corners with 4 Ca and 4 Rh (Rh–P–Rh 129 to 141°). Through its 4 P, Rh2 shares edges with 4 Ca and 2 Rh, and corners with 4 Ca and 8 Rh (Rh–P–Rh 127 to 141°).", "Learned potentials relaxed some other structures of this formula and put them higher, and DFT didn't calculate them, so one may still be lower. The nearest is in space group I4/mmm, and is estimated to lie about 40 meV per atom higher.", "The relaxed crystal is itself among the listed phases, one built by analogy with a form of CaIr₂P₂.", "No moments survive from a start with parallel spins.", "The band gap is indirect, from a point near k = (0.3, 0, 0.04) to Γ. The least direct gap lies at Γ. Here k is in the reciprocal axes of the conventional cell.", "In r²SCAN, a gap as narrow as this crystal's is often half the real one, or less."]}, "run_times": {"relaxation_and_ground_state": ["The learned potential PET-MAD, first guess at the structure, which DFT may not use (15 atoms): 15 s on 4 vCPUs (Intel Xeon).", "r²SCAN single point, 4 runs (15 atoms): from 8 s (4×4×4 k-mesh, light settings) to 20 s (144 k-points) on 4 vCPUs (AMD EPYC), summing to 62 s.", "r²SCAN relaxation (15 atoms, 100 k-points, 5 steps): 10 s on 16 vCPUs (AMD EPYC).", "r²SCAN single point with band energies (15 atoms, 5×5×5 k-mesh, bands at 75 k-points): 15 s on 16 vCPUs (AMD EPYC).", "r²SCAN single point with band energies (15 atoms, 5×5×5 k-mesh, bands at 14 k-points): 28 s on 4 vCPUs (Intel Xeon).", "Together these used 14 vCPU-minutes."]}}